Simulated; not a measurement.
{"formula": "Y3Ru2Pt", "space_group": "P4/mmm", "property": "relaxed structure and formation energy", "method": {"name": "r²SCAN", "program": "our DFT code", "known_error": "On alloys and other crystals with few anions or none in our tests, it missed measured formation enthalpies by 0.05 eV per atom and volumes by 1.5% on average. Its competing phases and elements may have used one too. Put on one zero, their energies agreed within 0.13 meV per atom in nine of ten, but about one magnetic run in fifty ended in another state."}, "notes": ["A learned potential took the relaxation's first steps, and DFT finished it. No distortion of lower symmetry was looked for, except any that an order of spins or orbitals brings, so the crystal may be unstable against one.", "The values with spin–orbit coupling rest on a further run, with no atom moved. All the others leave it out. In our tests on six compounds, our DFT code and VASP differed by 0.01 eV per atom on average in the coupling's effect on the formation energy.", "The hull is built from a list of measured and predicted phases of these elements, in the same method. Most of those were relaxed by a learned potential and then loosely by DFT, which in a few left the potential's cell as it was.", "In our tests the cohesive energies of 22 transition metals missed by 0.4 eV per atom on average, and a compound carries its elements' errors in proportion.", "The states at the Fermi level are averaged over about 0.1 eV.", "A label such as Y1 counts that element's sites, in the structure's order.", "The formation energy is relative to hcp Y (ferromagnetic in r²SCAN, unlike the real metal; the moments lower that metal by about 40 meV per Y atom), hcp Ru and fcc Pt.", "Our list of phases has no other structure of this formula, so none was compared."], "values": {"formation_energy_eV_per_atom": -0.671, "energy_above_hull_meV_per_atom": 4, "cohesive_energy_eV_per_atom": 5.78, "band_gap_eV": 0.0, "states_at_fermi_level_per_eV_per_atom": 0.37, "unenhanced_sommerfeld_coefficient_mJ_per_K2_per_mol_of_atoms": 0.87, "density_g_per_cm3": 9.19, "volume_Å3_per_atom": 20.0, "magnetic_order": "none", "formation_energy_with_spin_orbit_eV_per_atom": -0.657, "band_gap_with_spin_orbit_eV": 0.0, "states_at_fermi_level_with_spin_orbit_per_eV_per_atom": 0.37, "dimensions_of_bonding": 3, "is_polar": false, "nearest_neighbours_Å": {"Y–Ru": 2.92, "Y–Pt": 2.99}, "neighbours": {"Y1": "8 Ru at 2.98 Å and 6 Y (2 at 3.32 and 4 at 3.44 Å)", "Y2": "4 Ru at 2.92 Å, 4 Pt at 2.99 Å and 6 Y (1 at 3.32, 4 at 3.44 and 1 at 3.47 Å)", "Ru": "8 Y (4 at 2.92 and 4 at 2.98 Å), 1 Pt at 3.35 Å and 5 Ru (1 at 3.42 and 4 at 3.44 Å)", "Pt": "8 Y at 2.99 Å, 2 Ru at 3.35 Å and 4 Pt at 3.44 Å"}, "lowest_mixture_of_other_formulas": [{"formula": "Y2RuPt", "space_group": "P4/mmm", "share_of_atoms": 0.667, "formation_energy_eV_per_atom": -0.85, "structure_is_from": "Alexandria"}, {"formula": "Y3Ru2", "space_group": "I4/mmm", "share_of_atoms": 0.208, "formation_energy_eV_per_atom": -0.331, "structure_is_by_analogy": true}, {"formula": "YRu2", "space_group": "P6_3/mmc", "share_of_atoms": 0.125, "formation_energy_eV_per_atom": -0.314, "structure_is_from": "the Materials Project"}], "energy_above_that_mixture_meV_per_atom": 4}, "structure": {"cell": {"a": 3.444, "c": 10.115}, "sites": [["Y", "1a", 0, 0, 0], ["Y", "2g", 0, 0, 0.3284], ["Ru", "2h", 0.5, 0.5, 0.1693], ["Pt", "1d", 0.5, 0.5, 0.5]], "relaxed_in": "r²SCAN", "before_relaxation": {"source": "a calculated one from the Alexandria database", "space_group": "P4/mmm", "cell": {"a": 3.467, "c": 10.146}, "sites": [["Y", "1a", 0, 0, 0], ["Y", "2g", 0, 0, 0.3287], ["Ru", "2h", 0.5, 0.5, 0.1695], ["Pt", "1d", 0.5, 0.5, 0.5]]}}, "notes_on_the_results": {"notes": ["The relaxed crystal is itself among the listed phases, one from Alexandria.", "No lower state came from starting with parallel spins."]}, "run_times": {"relaxation_and_ground_state": ["The learned potential PET-MAD, first guess at the structure, which DFT may not use (6 atoms): 21 s on 4 vCPUs (AMD EPYC).", "Our DFT code, r²SCAN single point, 5 runs (6 atoms): from 6 s (256 k-points, light settings) to 11 s (256 k-points, spin-polarised, light settings) on 4 vCPUs (AMD EPYC), summing to 45 s.", "Our DFT code, r²SCAN relaxation (6 atoms, 324 k-points, 5 steps): 14 s on 4 vCPUs (AMD EPYC).", "Our DFT code, r²SCAN relaxation (6 atoms, 726 k-points, 4 steps): 9 s on 16 vCPUs (AMD EPYC).", "Our DFT code, r²SCAN single point with band energies (6 atoms, 384 k-points, bands at 196 k-points): 13 s on 4 vCPUs (AMD EPYC).", "Our DFT code, r²SCAN single point with density of states (6 atoms, 144 k-points, 1,152-point k-mesh for the density of states): 10 s on 4 vCPUs (AMD EPYC).", "Our DFT code, r²SCAN+SOC single point with density of states (6 atoms, 144 k-points, 1,152-point k-mesh for the density of states): 12 s on 16 vCPUs (AMD EPYC).", "Together these used 12 vCPU-minutes."]}}